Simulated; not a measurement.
{"formula": "Sr2NdTaO6", "space_group": "P2_1/c", "property": "point defect", "of": {"defect": "Li on Sr's site"}, "method": {"name": "r²SCAN supercell at one k-point, searched from several starting structures in PBEsol, corrected for its size, and set against HSE06's band edges", "program": "VASP 6.6.1, with our DFT code for the band edges and the permittivity, and pydefect 0.10.1 for the correction", "known_error": "Twenty-four acceptors' levels were 0.26 eV from measured ones on average, and mostly too deep, and localised holes were up to 0.8 eV too deep; formation energies were 0.5 eV off for Schottky and Frenkel pairs, nearly all in halides, and a like calculation of neutral oxygen vacancies was 0.8 eV off."}, "notes": ["Charges from +1 to −1 were calculated, in a supercell of 80 atoms whose images lie 11.7 Å apart. There, at one mean-value k-point, away from Γ, VASP relaxed nine defect structures with PBEsol, and then, with r²SCAN, the best at each charge that the defect held. A relaxation stops, often at its first step in the second functional, once it is predicted to gain under 4 meV more in the first or 8 meV in the second, and that gain is counted. One that runs out of steps may have up to 50 meV left. The size correction (after Kumagai and Oba) uses a static permittivity of 27 to 36 by axis.", "The remaining notes are on the crystal's structure and ground state.", "Nd is calculated as trivalent, with its 4f electrons held in the core, so their moment and levels are left out. Its PAW file is pslibrary's, regenerated with an added f projector that was set by agreement with VASP.", "The gap in r²SCAN is usually too narrow, but the 4f levels that are left out, above all Pr's and Tb's, can really lie inside a wide gap, and make the real one narrower still.", "The ground state's values with spin–orbit coupling are our DFT code's without it, plus the changes that VASP finds in r²SCAN, since our DFT code can't add it with our PAW files that hold 4f electrons in the core."], "caution": "Some of these results are doubtful; see the notes after them.", "values": {"host_band_gap_eV": 5.27, "stable_charges": [1, 0, -1], "transition_levels": [{"charges": "+1/0", "above_valence_band_eV": null, "below_conduction_band_eV": null}, {"charges": "0/-1", "above_valence_band_eV": 1.05, "below_conduction_band_eV": 4.22, "kind": "hole localised at the defect"}], "formation_energy_with_fermi_level_at_valence_band_top_eV": {"+1": 1.56, "0": 2.09, "-1": 3.15}, "formation_energy_with_fermi_level_in_mid_gap_eV": 0.51, "growth_for_these_energies": {"favours_the_defect": "most", "chemical_potentials_from_elements_at_0_K_eV": {"Li": -2.59, "Sr": -5.06}, "in_equilibrium_with": ["O₂ gas at 1000 K and 1 bar", "solid Li₈Ta₂O₉ (structure by analogy)", "solid Nd₃TaO₇", "solid LiSr₄Ta₃O₁₂ (structure by analogy)"]}, "unpaired_electrons": {"+1": 0, "0": 1, "-1": 0}, "capture_of_a_carrier": {"charge_before": 0, "captures": "electron", "zero_phonon_line_eV": 4.22, "relaxation_energy_eV": 1.32, "mean_phonon_energy_meV": 51, "huang_rhys_factor": 25.8, "classical_barrier_to_nonradiative_capture_eV": 1.58, "emission_peak_if_radiative_eV": 2.9, "emission_width_at_300_K_eV": 0.7}}, "structure": {"cell": {"a": 5.871, "b": 6.015, "c": 10.203, "beta": 124.82}, "sites": [["Sr", "4e", 0.2604, 0.0443, 0.7487], ["Nd", "2a", 0, 0, 0], ["Ta", "2d", 0.5, 0, 0.5], ["O", "4e", 0.1772, 0.0352, 0.2722], ["O", "4e", 0.2735, 0.6863, 0.0469], ["O", "4e", 0.3732, 0.2729, 0.555]], "relaxed_in": "r²SCAN", "starting_structure": "a measured one from the Crystallography Open Database"}, "ground_state": {"method": "r²SCAN", "program": "our DFT code", "energy_above_hull_meV_per_atom": 0, "magnetic_order_without_4f_moments": "none"}, "notes_on_the_results": {"notes": ["Aligned by the mean electrostatic potential, HSE06's valence-band top lies 0.75 eV below r²SCAN's, and its conduction-band bottom 0.28 eV above r²SCAN's, whose gap is 4.25 eV with the supercell's settings. These values leave out spin–orbit coupling, which narrows the ground state's gap by 0.06 eV. The 4f electrons of Nd are held in the core, so any band edge, level or trapping that they would bring is left out. Unless it is said below, a deep level stays put while those edges move, so its depth changes by that edge's shift.", "The level (+1/0) isn't settled, since if the localised hole comes out too deep, it comes out too near the valence band. The crossing (+1/−1) doesn't depend on that, and lies 0.79 eV above the valence-band top. At the level (0/−1) the hole is localised on a pair of O that were 2.78 Å apart. Its energy is taken from the orbital that it empties, in the distorted cell with that orbital filled, since r²SCAN would spread it out, and moves with the valence-band top from r²SCAN to HSE06.", "At a charge of −1, it has 4 O at 2.01 to 2.33 Å, where Sr had 8 O at 2.50 to 3.01 Å (of which 5 O are now 3.57 to 3.89 Å away), and lies 1.1 Å off the site. At a charge of +1, it has 4 O at 1.97 to 2.71 Å, where Sr had 8 O at 2.50 to 3.01 Å (of which 4 O are now 3.44 to 3.89 Å away), and lies 0.9 Å off the site, and 2 O atoms have moved 0.8 to 0.9 Å towards the defect's site, and two O have formed a bond of 1.51 Å. At a charge of 0 the defect has the localised hole. It is shared by two O, which close from 2.78 to 2.44 Å and hold 59% and 28% of its orbital.", "At a charge of 0 the defect can capture an electron from the conduction-band bottom, which frees 4.22 eV. The atoms then move, by 3.6 amu^½ Å in mass-weighted distance, and give 1.32 eV to phonons, so the emission peaks at 2.90 eV. Of that relaxation, 0.36 eV is the correction for the cell's size, mostly for the ions' polarisation beyond it. The motion and its forces are only those within the cell. By the forces that set off that motion, the phonons' mean energy is 51 meV, and so the Huang–Rhys factor is 26. That makes the band 0.61 eV wide at half its height in the cold, and 0.70 eV at 300 K. The two states' parabolas cross 1.6 eV up, which is the classical barrier to capture without light. Any error in HSE06's gap passes into these energies. Stiff modes rule the phonons' mean energy, so the Huang–Rhys factor is a lower bound. In our tests in GaN, this method's emission peaks were 0.15 to 0.9 eV too low.", "By this method a hole also traps itself in the perfect crystal, by 0.74 eV, so no more than the rest of its depth binds it to the defect.", "These numbers aren't settled, and are only for information. Counted from the valence-band top, the runs put the level (+1/0) at 0.53 eV.", "O₂ is taken as no richer than at 1000 K and 1 bar, and all else is at 0 K. With the Fermi level less than 2.13 eV below the conduction-band bottom its energy is below zero, so it would form until it had pushed the Fermi level back.", "The charge 0 is stable by only 0.26 eV, which is within this method's error, so it may not be stable at all. This Li has no valence electron left to give once the defect's charge is −1, so at +1 the further holes are on the host's atoms. Only the nearest neighbours are listed, so longer bonds may be left out. In such a compound of Ta, HSE06's gap may be too wide as well as too narrow, and the levels' depths err with it. The edges' error also passes into the formation energies of charged states, and of those with a shallow or localised carrier."]}, "run_times": {"this_property": ["Our DFT code, r²SCAN single point (20 atoms, 36 k-points): 9 s on 4 vCPUs (Intel Xeon 6975P-C).", "Our DFT code, HSE06 single point with band energies (20 atoms, 24 k-points, bands at 4 k-points): 97 s on 16 vCPUs (AMD EPYC).", "Our DFT code, r²SCAN single point with band energies (20 atoms, 64 k-points, bands at 4 k-points): 29 s on 4 vCPUs (AMD EPYC).", "Our DFT code, r²SCAN DFPT Γ-point phonons, permittivity and Born charges with their ground state (20 atoms, 36 k-points, 144-point k-mesh for the field's response in a reduced basis): 9.6 min on 16 vCPUs (AMD EPYC).", "pydefect, finite-size charge corrections, 18 runs: 2 s each on 4 vCPUs (AMD EPYC), summing to 36 s.", "Its runs, timed or not, include those on the perfect crystal, and any on an element, but not those behind its hull of competing phases."]}}